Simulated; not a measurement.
{"formula": "CsNa3P4O12·4H2O", "space_group": "Imm2", "property": "effective masses", "method": {"name": "r²SCAN without spin–orbit coupling or phonons, as the bare bands' conductivity masses, averaged over each edge's carriers at 300 K", "program": "The DFT code and BoltzTraP2 26.3.1", "known_error": "We have no test on bands as narrow as its holes', whose masses depend strongly on the functional, and whose real carriers often hop as small polarons, while in our tests the electrons' masses of 12 semiconductors were 8% off HSE06's."}, "notes": ["A carrier's mass is the harmonic mean over directions.", "The distance to the next band is the least at one k-point, among the states within 0.1 eV of the edge.", "A density-of-states mass gives the effective density of states at 300 K, and can lie under the conductivity mass where a band isn't parabolic.", "Values are capped at 50 mₑ. A heavier mass is only rough, and the interpolation's noise can make it far too light.", "Coordinates of k are in the reciprocal axes of the conventional cell.", "The remaining notes are on the crystal's structure and ground state.", "The gap in r²SCAN is typically 20 to 30% too narrow, by our tests."], "values": {"electron_mass_mₑ": 0.54, "electron_masses_by_direction_mₑ": {"along a": 0.52, "along b": 0.55, "along c": 0.57}, "electron_density_of_states_mass_mₑ": 0.54, "effective_density_of_conduction_states_at_300_K_per_cm3": 9.9e+18, "conduction_bottom_at": "Γ", "distance_to_the_next_conduction_band_eV": 2.2, "hole_mass_mₑ": 20, "hole_masses_by_direction_mₑ": {"along a": 7.1, "along b": "over 50", "along c": "over 50"}, "hole_density_of_states_mass_mₑ": 17, "effective_density_of_valence_states_at_300_K_per_cm3": 1.8e+21, "valence_top_at": "near k = (0.56, 0, 0)", "distance_to_the_next_valence_band_eV": 0.07}, "structure": {"cell": {"a": 7.765, "b": 14.376, "c": 6.949}, "sites": [["Cs", "2a", 0, 0, -0.0099], ["Na", "2b", 0, 0.5, 0.3217], ["Na", "4d", 0, 0.2795, 0.2729], ["H", "8e", 0.0993, 0.2444, 0.9038], ["H", "8e", 0.0989, 0.3598, 0.6557], ["P", "8e", 0.1952, 0.1018, 0.5039], ["O", "4c", 0.2016, 0, 0.4043], ["O", "4d", 0, 0.1066, 0.5802], ["O", "4d", 0, 0.2147, 0.9626], ["O", "4d", 0, 0.3696, 0.5718], ["O", "8e", 0.1962, 0.3953, 0.1789], ["O", "8e", 0.2215, 0.169, 0.3429]], "relaxed_in": "r²SCAN", "starting_structure": "a measured one from the Crystallography Open Database"}, "ground_state": {"method": "r²SCAN", "program": "dft", "energy_above_hull_meV_per_atom": 33, "magnetic_order": "none"}, "notes_on_the_results": {"notes": ["Holes, whose edge lies at a point near k = (0.56, 0, 0): 7.14 mₑ along a, 120 along b and 200 along c, with a harmonic mean of 19.5. Their density-of-states mass, with all bands and valleys, is 17.0 mₑ. At the edge's own wavevector, the next band lies 0.14 eV lower. Among the states within 0.1 eV of the edge, that vertical distance falls to about 0.07 eV."]}, "run_times": {"this_property": ["r²SCAN single point with band energies, 5 runs (32 atoms, 32 k-points): from 12 s (bands at 32 k-points) to 79 s (bands at 320 k-points) on 16 vCPUs (AMD EPYC), summing to 3.2 min.", "r²SCAN single point with band energies (32 atoms, 32 k-points, bands at 1 k-point): 17 s on 4 vCPUs (AMD EPYC).", "BoltzTraP2, band interpolation and Boltzmann transport (32 atoms, 9 bands, 215 irreducible k-points): 6 s on 4 vCPUs (AMD EPYC).", "Together these used 53 vCPU-minutes."]}}